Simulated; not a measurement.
{"formula": "AgMoBrCl6", "space_group": "P1", "property": "spin–orbit splittings at the band edges", "method": {"name": "r²SCAN with spin–orbit coupling", "program": "dft", "known_error": "In our tests on 11 semiconductors with no atom heavier than tellurium, r²SCAN's split-off energies were typically 5% under the measured ones (in Carrier and Wei, arXiv:cond-mat/0403409), while its gaps are usually too narrow, and its spin splittings have had only one test against measurement (Sakano et al., arXiv:1205.3005)."}, "notes": ["The bands, and so the gap, were made self-consistent with spin–orbit coupling, with no atom moved.", "Coordinates of k are in the reciprocal axes of the conventional cell.", "The remaining notes are on the crystal's structure and ground state.", "r²SCAN+rVV10 puts Cu's and Ag's filled d levels too high, so such a compound's gap is typically 1 to 2 eV too narrow, and can close."], "caution": "Some of these results are doubtful; see the notes after them.", "values": {"r²SCAN_gap_without_the_coupling_eV": 0.45, "r²SCAN_gap_with_the_coupling_eV": 0.41, "valence_top_at": "near k = (0.49, 0.06, −0.03)", "conduction_bottom_at": "near k = (0.49, 0.05, 0.45)", "valence_spin_splitting_meV": 39, "valence_spin_splitting_coefficient_α_eV_Å": 0.26, "conduction_spin_splitting_meV": 42, "conduction_spin_splitting_coefficient_α_eV_Å": 0.32}, "structure": {"cell": {"a": 6.232, "b": 6.383, "c": 8.05, "alpha": 62.76, "beta": 64.01, "gamma": 67}, "sites": [["Ag", "1a", 0, 0, 0], ["Mo", "1a", 0.6774, 0.1142, 0.5756], ["Br", "1a", 0.2786, 0.6845, 0.1881], ["Cl", "1a", 0.0854, 0.9591, 0.5014], ["Cl", "1a", 0.2415, 0.2818, 0.6769], ["Cl", "1a", 0.645, 0.1217, 0.2978], ["Cl", "1a", 0.6039, 0.7373, 0.7382], ["Cl", "1a", 0.6456, 0.1287, 0.8754], ["Cl", "1a", 0.7257, 0.5016, 0.4067]], "relaxed_in": "r²SCAN+rVV10", "starting_structure": "a calculated one from the Alexandria database"}, "ground_state": {"method": "r²SCAN+rVV10", "program": "dft", "energy_above_hull_meV_per_atom": 84, "magnetic_order": "none"}, "notes_on_the_results": {"notes": ["r²SCAN's gap with the coupling, 0.41 eV, is well under HSE06's with spin–orbit coupling, 0.75, which can make the spin splittings many times too large.", "Without the coupling, neither edge is a threefold level that lies clear of the other bands, so no split-off energy is given.", "Spins at the valence edge: the band's two branches lie 39 meV apart. The edge lies 0.079 Å⁻¹ from the zone-boundary point k = (0.5, 0, 0), where time reversal makes them meet, and 9.1 meV higher than the band there. Near that point they part by 2αk, with a linear coefficient α of 0.26 eV Å roughly along [1 −3 2], 0.10 roughly along [3 3 1], and next to nothing at right angles to both. The spins mix Rashba's pattern with a radial one. Their component along any one axis makes up at most 88% of their squared length, with each direction of k weighted by its splitting squared. Rashba's pattern makes up 32% of the spins' squared length, with the same weights.", "Spins at the conduction edge: the band's two branches lie 42 meV apart. The edge lies 0.080 Å⁻¹ from the zone-boundary point k = (0.5, 0, 0.5), where time reversal makes them meet, and 12 meV lower than the band there. Near that point they part by 2αk, with a linear coefficient α of 0.32 eV Å roughly along [1 2 −3], 0.06 roughly along [2 1 0], and next to nothing at right angles to both. The spins keep mostly to one axis, roughly along [2 3 2]. Their component along it makes up 97% of their squared length, with each direction of k weighted by its splitting squared. Rashba's pattern makes up 59% of the spins' squared length, with the same weights.", "The remaining notes are on the crystal's structure and ground state.", "The crystal's relaxation moved far from the starting structure."]}, "run_times": {"this_property": ["r²SCAN single point (9 atoms, 48 k-points): 16 s on 4 vCPUs (Intel Xeon).", "r²SCAN single point (9 atoms, 180 k-points): 6 s on 16 vCPUs (AMD EPYC).", "r²SCAN single point with band energies, 2 runs (9 atoms, 100 k-points): 14 s (bands at 51 k-points) and 25 s (bands at 275 k-points) on 16 vCPUs (Intel Xeon).", "r²SCAN single point with band energies (9 atoms, 100 k-points, bands at 15 k-points): 32 s on 4 vCPUs (Intel Xeon).", "r²SCAN+SOC single point with band energies (9 atoms, 72 k-points, with a search for the band edges over many further k-points): 71 s on 16 vCPUs (Intel Xeon).", "Together these used 34 vCPU-minutes."]}}